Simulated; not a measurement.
{"material": "amorphous Ca₀.₆Be₀.₄O₁ on GaN", "family": "amorphous insulators on GaN and silicon carbide", "design": {"channel": "GaN", "host": "Ca", "guest": "Be", "share": 0.4, "nitrogen": 0}, "what": "one cell of amorphous Ca₀.₆Be₀.₄O₁", "formula": "Be25Ca38O63", "method": "Quenched from the melt with the learned potential PET-MAD, which also gave the vibrations, and relaxed with its cell in r²SCAN (our DFT code). The gap with vibrations is from one snapshot, so its difference from the gap at rest is noisy. A gap is at Γ. It passes over one filled level for every 20 anions, and up to as many empty ones that are spread over fewer than ten atoms. The optical permittivity is from r²SCAN in VASP.", "check_against_measurements": {"summary": "Barriers for holes were compared with 18 photoemission values from three groups, mostly of simple oxides on GaN. A change of insulator within one group's values was 0.63 eV off, against 1.03 eV for predicting no change, but among the metal oxides alone it was hardly better than predicting no change. Barriers for electrons failed the same check (1.6 eV off, no better than no change), and oxynitrides, the interface's own dipole and the other properties are unchecked.", "properties": {"barrier for holes": {"bar": "missed, with an error in a change of 0.63 eV, where 0.5 was allowed and predicting no change gives 1.03", "least_change_taken_as_resolved": "0.65 eV"}}, "failed": {"barrier for electrons": "an error in a change of 1.63 eV, against a bar of 0.50 and 1.60 for predicting no change"}}, "known_limit": "Against 12 measured cases on GaN and SiC, ten of this method's conduction edges were within about 0.8 eV, as often high as low. MgO's was about 3 eV too low, and that of an oxide of Al and Ti 1.5 eV too high. So a change in the barrier for electrons between insulators was no better than predicting none.", "caveats": ["By our own rule, a cell is partly crystallised if its cations' strongest Bragg peak is over half a perfect crystal's. Glassy ones have 0.15 to 0.4 of it, and some lie between.", "The hybrid's gaps of these glasses can miss those of real films by about 2 eV either way. Silica's is 9.9 eV against a measured 8.9 (Afanas'ev and Stesmans, 2000), and MgO's barriers on GaN are 2.3 eV for holes and 0.1 for electrons, against a measured 1.2 and 2.8 (Supardan and colleagues, 2019)."], "quench_ps": 15.3, "partly_crystallised": false, "density_g_cm3": 2.814, "optical_permittivity_zz": 3.076, "gap_ev": {"r2scan": 3.921, "hse06": 4.93, "dielectric_dependent_pbe0": 6.335, "dielectric_dependent_pbe0_with_vibrations": 5.975}, "cations": {"Be": {"anions_around": 3.28, "median_bond_angstrom": 1.568}, "Ca": {"anions_around": 5.816, "median_bond_angstrom": 2.366}}, "largest_force_left_ev_angstrom": 0.056, "structure_from_learned_potential": {"lattice_angstrom": [[11.804, 0.0, 0.0], [0.0, 11.804, 0.0], [0.0, 0.0, 11.804]], "sites_fractional": [["Ca", 0.8512, 0.6453, 0.8397], ["O", 0.3202, 0.8205, 0.4081], ["Ca", 0.854, 0.4139, 0.4557], ["Ca", 0.0798, 0.5842, 0.6572], ["O", 0.246, 0.4471, 0.9821], ["Be", 0.5339, 0.9916, 0.9089], ["Ca", 0.2771, 0.6211, 0.4422], ["Ca", 0.3952, 0.3518, 0.6703], ["O", 0.6682, 0.6963, 0.2734], ["Be", 0.9707, 0.6207, 0.4753], ["Ca", 0.3193, 0.9489, 0.0868], ["O", 0.7096, 0.1423, 0.9896], ["O", 0.7769, 0.1053, 0.4788], ["Be", 0.2826, 0.1584, 0.5593], ["O", 0.0333, 0.7007, 0.7985], ["Be", 0.8697, 0.6955, 0.0596], ["Be", 0.6717, 0.3548, 0.6508], ["O", 0.0904, 0.9218, 0.5277], ["Be", 0.0896, 0.4715, 0.3708], ["Be", 0.794, 0.6793, 0.2802], ["Be", 0.6771, 0.495, 0.8139], ["Be", 0.6986, 0.3555, 0.2346], ["O", 0.8267, 0.3415, 0.284], ["Ca", 0.449, 0.4662, 0.8873], ["Ca", 0.0857, 0.5558, 0.93], ["O", 0.1172, 0.8512, 0.3047], ["O", 0.4087, 0.546, 0.7247], ["Be", 0.3726, 0.6853, 0.7565], ["Ca", 0.0482, 0.1714, 0.077], ["O", 0.8025, 0.4437, 0.8266], ["Be", 0.796, 0.069, 0.0567], ["O", 0.4609, 0.5839, 0.4245], ["Ca", 0.8187, 0.4326, 0.0133], ["O", 0.2135, 0.4737, 0.3334], ["O", 0.4199, 0.2364, 0.2348], ["O", 0.5595, 0.9312, 0.493], ["O", 0.2337, 0.9524, 0.7606], ["Ca", 0.6762, 0.8208, 0.1249], ["Be", 0.9306, 0.3822, 0.2162], ["Ca", 0.9162, 0.311, 0.7634], ["Ca", 0.564, 0.7174, 0.8727], ["O", 0.1404, 0.6502, 0.094], ["Ca", 0.6065, 0.2233, 0.8345], ["Ca", 0.1166, 0.3317, 0.5721], ["Ca", 0.1805, 0.8073, 0.8607], ["O", 0.2598, 0.467, 0.5798], ["O", 0.0727, 0.4244, 0.7635], ["O", 0.2925, 0.7813, 0.1804], ["O", 0.6814, 0.6168, 0.7417], ["O", 0.9694, 0.3396, 0.0995], ["O", 0.2251, 0.2353, 0.1275], ["O", 0.4431, 0.0537, 0.9828], ["Be", 0.9709, 0.0663, 0.8799], ["Ca", 0.3503, 0.3474, 0.3897], ["O", 0.4909, 0.3035, 0.5203], ["O", 0.2864, 0.0472, 0.2439], ["O", 0.8945, 0.6539, 0.588], ["O", 0.6848, 0.7108, 0.536], ["Ca", 0.5962, 0.889, 0.664], ["O", 0.7646, 0.0023, 0.1667], ["Ca", 0.3947, 0.3027, 0.0509], ["O", 0.7228, 0.2327, 0.6631], ["Ca", 0.3293, 0.6167, 0.0655], ["Be", 0.0959, 0.827, 0.4366], ["Ca", 0.8253, 0.1546, 0.2943], ["O", 0.9515, 0.9844, 0.7816], ["Ca", 0.5569, 0.5714, 0.5987], ["Ca", 0.6865, 0.9676, 0.3672], ["O", 0.9178, 0.5865, 0.0133], ["Be", 0.8161, 0.1893, 0.5698], ["O", 0.658, 0.2319, 0.1836], ["O", 0.7699, 0.8161, 0.7218], ["O", 0.3907, 0.2791, 0.8473], ["O", 0.5952, 0.36, 0.3332], ["O", 0.5998, 0.8896, 0.9548], ["O", 0.4643, 0.7673, 0.7035], ["O", 0.256, 0.68, 0.6678], ["Ca", 0.7822, 0.9273, 0.8743], ["O", 0.5919, 0.4017, 0.744], ["Be", 0.1788, 0.7738, 0.1097], ["Be", 0.6562, 0.2422, 0.0558], ["Be", 0.5522, 0.235, 0.2832], ["Ca", 0.154, 0.4153, 0.1504], ["O", 0.2337, 0.21, 0.6745], ["O", 0.5555, 0.0386, 0.7839], ["O", 0.9293, 0.2599, 0.5744], ["Be", 0.7983, 0.6664, 0.4975], ["Ca", 0.4191, 0.0062, 0.3771], ["O", 0.0085, 0.4694, 0.2706], ["Be", 0.5942, 0.4607, 0.0494], ["O", 0.6225, 0.5394, 0.937], ["O", 0.5861, 0.3292, 0.9941], ["Be", 0.7308, 0.7068, 0.6621], ["O", 0.1424, 0.8775, 0.0417], ["O", 0.3564, 0.6935, 0.8927], ["O", 0.8577, 0.6282, 0.3863], ["Be", 0.3023, 0.5583, 0.657], ["Ca", 0.0998, 0.0589, 0.687], ["O", 0.3721, 0.0658, 0.5689], ["Be", 0.3049, 0.1711, 0.2102], ["O", 0.8081, 0.7765, 0.9814], ["O", 0.9099, 0.0413, 0.9968], ["Ca", 0.955, 0.8337, 0.6613], ["O", 0.6887, 0.457, 0.148], ["Ca", 0.3639, 0.0889, 0.7843], ["Ca", 0.558, 0.5376, 0.2629], ["Ca", 0.5258, 0.7661, 0.392], ["Ca", 0.1295, 0.0519, 0.3611], ["Ca", 0.0322, 0.6603, 0.2525], ["Ca", 0.9686, 0.9202, 0.1458], ["Ca", 0.5779, 0.1296, 0.5425], ["Be", 0.5897, 0.3643, 0.4621], ["O", 0.5397, 0.904, 0.2439], ["O", 0.0763, 0.6978, 0.4539], ["Ca", 0.1912, 0.3045, 0.852], ["Be", 0.2509, 0.8261, 0.2972], ["O", 0.0274, 0.4901, 0.4863], ["O", 0.6811, 0.4215, 0.5365], ["O", 0.2237, 0.2083, 0.453], ["Ca", 0.3103, 0.8699, 0.6032], ["O", 0.5738, 0.1212, 0.3481], ["O", 0.4676, 0.4931, 0.0957], ["O", 0.0422, 0.1752, 0.8667], ["O", 0.8727, 0.7376, 0.1881], ["O", 0.9936, 0.0853, 0.239], ["Ca", 0.5675, 0.057, 0.1423]]}, "structure_after_r2scan": {"lattice_angstrom": [[11.627, 0.233, 0.153], [0.233, 11.807, -0.207], [0.153, -0.207, 11.857]], "sites_fractional": [["Ca", 0.8475, 0.6473, 0.8449], ["O", 0.3192, 0.8229, 0.4113], ["Ca", 0.8594, 0.4161, 0.4543], ["Ca", 0.0774, 0.5877, 0.6578], ["O", 0.2397, 0.4479, 0.9803], ["Be", 0.5302, 0.9962, 0.9172], ["Ca", 0.2739, 0.6257, 0.4432], ["Ca", 0.3967, 0.3469, 0.669], ["O", 0.6642, 0.6976, 0.2756], ["Be", 0.9659, 0.6254, 0.4786], ["Ca", 0.3478, 0.938, 0.0978], ["O", 0.7077, 0.126, 0.9856], ["O", 0.7906, 0.0968, 0.4764], ["Be", 0.2851, 0.1568, 0.5616], ["O", 0.0305, 0.71, 0.7988], ["Be", 0.8765, 0.6994, 0.0624], ["Be", 0.6719, 0.3528, 0.6472], ["O", 0.092, 0.9289, 0.5324], ["Be", 0.0915, 0.4734, 0.3675], ["Be", 0.7924, 0.6801, 0.2812], ["Be", 0.6757, 0.4951, 0.815], ["Be", 0.6979, 0.3571, 0.2303], ["O", 0.8233, 0.3429, 0.2856], ["Ca", 0.4446, 0.4601, 0.8883], ["Ca", 0.0926, 0.5692, 0.9267], ["O", 0.1162, 0.8495, 0.3087], ["O", 0.4005, 0.5405, 0.7265], ["Be", 0.3616, 0.6813, 0.7535], ["Ca", 0.0579, 0.1578, 0.0788], ["O", 0.8031, 0.4438, 0.8291], ["Be", 0.7995, 0.0641, 0.058], ["O", 0.4607, 0.5878, 0.4288], ["Ca", 0.8257, 0.432, 0.0134], ["O", 0.2155, 0.4821, 0.3244], ["O", 0.4269, 0.2229, 0.2353], ["O", 0.5694, 0.9343, 0.4876], ["O", 0.2258, 0.9573, 0.763], ["Ca", 0.6712, 0.8147, 0.1235], ["Be", 0.9302, 0.377, 0.2174], ["Ca", 0.9181, 0.3125, 0.7573], ["Ca", 0.5499, 0.7179, 0.8693], ["O", 0.1309, 0.6737, 0.0909], ["Ca", 0.611, 0.2178, 0.8283], ["Ca", 0.1209, 0.3339, 0.5693], ["Ca", 0.1709, 0.8235, 0.8727], ["O", 0.2686, 0.4596, 0.5659], ["O", 0.0742, 0.4287, 0.758], ["O", 0.2984, 0.7766, 0.1846], ["O", 0.6814, 0.6142, 0.7431], ["O", 0.9722, 0.3313, 0.1008], ["O", 0.2308, 0.2299, 0.1296], ["O", 0.4433, 0.0716, 0.9929], ["Be", 0.9631, 0.0729, 0.8794], ["Ca", 0.3545, 0.3518, 0.391], ["O", 0.4972, 0.2985, 0.518], ["O", 0.2871, 0.0437, 0.2485], ["O", 0.88, 0.6529, 0.5922], ["O", 0.6755, 0.7133, 0.5431], ["Ca", 0.593, 0.8792, 0.6576], ["O", 0.7669, 0.9971, 0.1648], ["Ca", 0.4023, 0.2777, 0.044], ["O", 0.7294, 0.231, 0.6583], ["Ca", 0.3215, 0.6141, 0.065], ["Be", 0.093, 0.8328, 0.4405], ["Ca", 0.8175, 0.1551, 0.2945], ["O", 0.9384, 0.9936, 0.7787], ["Ca", 0.5541, 0.5751, 0.602], ["Ca", 0.6968, 0.9571, 0.358], ["O", 0.9199, 0.5859, 0.0118], ["Be", 0.827, 0.1856, 0.5644], ["O", 0.6637, 0.2335, 0.1762], ["O", 0.7663, 0.8124, 0.7291], ["O", 0.3938, 0.2732, 0.8428], ["O", 0.5886, 0.3622, 0.3298], ["O", 0.5816, 0.8863, 0.9668], ["O", 0.4563, 0.7617, 0.7026], ["O", 0.254, 0.675, 0.654], ["Ca", 0.772, 0.9313, 0.8771], ["O", 0.5921, 0.4003, 0.7443], ["Be", 0.1824, 0.789, 0.1175], ["Be", 0.6614, 0.2366, 0.0487], ["Be", 0.5581, 0.2345, 0.2814], ["Ca", 0.1539, 0.4057, 0.1467], ["O", 0.2297, 0.212, 0.6749], ["O", 0.5598, 0.0292, 0.7918], ["O", 0.9375, 0.2586, 0.5665], ["Be", 0.7893, 0.6694, 0.4962], ["Ca", 0.4233, 0.0196, 0.3801], ["O", 0.0062, 0.4653, 0.2728], ["Be", 0.5912, 0.4584, 0.0472], ["O", 0.6133, 0.5419, 0.9383], ["O", 0.5943, 0.3259, 0.9877], ["Be", 0.7404, 0.699, 0.6635], ["O", 0.1557, 0.8967, 0.0536], ["O", 0.3399, 0.6952, 0.8903], ["O", 0.8565, 0.6332, 0.3872], ["Be", 0.304, 0.5523, 0.6461], ["Ca", 0.0916, 0.066, 0.6866], ["O", 0.3761, 0.0622, 0.5755], ["Be", 0.3081, 0.1647, 0.2123], ["O", 0.8171, 0.7849, 0.9874], ["O", 0.9173, 0.0409, 0.9993], ["Ca", 0.9522, 0.8365, 0.6649], ["O", 0.6868, 0.4564, 0.145], ["Ca", 0.3629, 0.0854, 0.7797], ["Ca", 0.5512, 0.5396, 0.2609], ["Ca", 0.5203, 0.7702, 0.3945], ["Ca", 0.1255, 0.0544, 0.3632], ["Ca", 0.0347, 0.6624, 0.2569], ["Ca", 0.9666, 0.9189, 0.1445], ["Ca", 0.5954, 0.1264, 0.537], ["Be", 0.5914, 0.3634, 0.459], ["O", 0.5319, 0.9087, 0.2397], ["O", 0.0662, 0.7078, 0.4637], ["Ca", 0.1859, 0.3059, 0.8512], ["Be", 0.2534, 0.8274, 0.3009], ["O", 0.0307, 0.4967, 0.4854], ["O", 0.6826, 0.4178, 0.5341], ["O", 0.2353, 0.2061, 0.4525], ["Ca", 0.299, 0.8689, 0.6041], ["O", 0.5936, 0.1231, 0.3443], ["O", 0.461, 0.4864, 0.0964], ["O", 0.0353, 0.1791, 0.863], ["O", 0.8717, 0.7378, 0.1923], ["O", 0.992, 0.0851, 0.2397], ["Ca", 0.5733, 0.0599, 0.1453]]}, "run_times": ["r²SCAN and HSE06 on the channel's crystal in our DFT code (4 atoms): 11 s on 16 vCPUs (Intel Xeon).", "melt, quench and vibrations of the glass with PET-MAD, 6 runs (126 atoms): 2,873 to 4,434 s each on 4 vCPUs (AMD EPYC).", "r²SCAN relaxation of the glass in our DFT code, 6 runs (126 atoms): 297 to 685 s each on 16 vCPUs (Intel Xeon).", "levels of the glass in our DFT code, once with HSE06 and twice with dielectric-dependent PBE0, 6 runs (126 atoms): 255 to 727 s each on 16 vCPUs (Intel Xeon).", "melt and quench of the insulator on the channel with PET-MAD, 10 runs (307 atoms): 1,385 to 1,849 s each on 16 vCPUs (AMD EPYC).", "r²SCAN relaxation of the stack in our DFT code, 10 runs (397 atoms): 502 to 1,401 s each on 16 vCPUs (Intel Xeon)."]}